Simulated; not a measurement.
{"formula": "V2CoPd6", "space_group": "Fmmm", "property": "Bader charges", "method": {"name": "r²SCAN, with Bader's analysis of the density", "program": "our DFT code", "known_error": "In our tests on over 100 crystals, our DFT code's and VASP's mean charges of an element differed by 0.01 e in the median, and by about 0.3 e at most, in perchlorates, where our DFT code's match a calculation with all the electrons."}, "notes": ["Sites are numbered by element in the order of the structure's list, and are given only where an element's atoms differ by 0.05 e or more.", "A Bader charge is not an oxidation state: in a salt it's usually smaller, and in an alloy it also counts how the atoms share the space.", "Our own script averages the atoms' charges, and gives any maximum of the density on a bond between two like atoms of a non-metal or metalloid to those atoms.", "Electrons between the atoms, as in an electride, count as an atom's unless the density has a maximum there.", "The remaining notes are on the crystal's structure and ground state.", "r²SCAN puts the magnetic metals Cr, Fe and Co too low in energy beside many of their compounds, so one that has been made can seem unstable, most of all where that element is among its competing phases.", "r²SCAN can give a metal moments that are too large, or that the real one lacks, and can choose the wrong order."], "caution": "The crystal's structure or ground state is in some doubt; see the notes after the results.", "structure": {"cell": {"a": 3.885, "b": 11.287, "c": 11.687}, "sites": [["V", "8i", 0, 0, 0.3405], ["Co", "4a", 0, 0, 0], ["Pd", "8h", 0, 0.3406, 0], ["Pd", "16m", 0, 0.1565, 0.1674]], "relaxed_in": "r²SCAN", "starting_structure": "a calculated one from the Alexandria database"}, "values": {"mean_charges_e": {"V": 1.21, "Co": 0.23, "Pd": -0.44}, "charges_of_unlike_sites_e": {"Pd1": -0.4, "Pd2": -0.46}, "mean_basin_volumes_Å3": {"V": 9.8, "Co": 11.4, "Pd": 16.2}}, "ground_state": {"method": "r²SCAN", "program": "our DFT code", "energy_above_hull_meV_per_atom": 23, "magnetic_order": "ferrimagnetic", "kind_of_order_is_decided_in_this_method": false}, "notes_on_the_results": {"notes": ["The remaining notes are on the crystal's structure and ground state.", "The magnetic order is undecided, since the lowest states are too close to rank with confidence."]}, "run_times": {"this_property": ["Our DFT code, r²SCAN single point with Bader charges (9 atoms, 648 k-points, spin-polarised): 55 s on 16 vCPUs (AMD EPYC)."]}}